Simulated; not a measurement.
{"formula": "Ba3LaTe4", "space_group": "Cmmm", "property": "electric field gradients and quadrupole couplings", "method": {"name": "r²SCAN+rVV10", "program": "dft", "known_error": "In our tests on 74 crystals, 83 quadrupole couplings of various elements lay typically 10% from the measured ones, and within 25% four times in five, though small ones can be far off."}, "notes": ["The gradients are for atoms at rest. Vzz is the tensor's principal value of largest size. A coupling is the size of eQVzz/h, for the isotope's tabulated quadrupole moment Q (Stone, IAEA, INDC(NDS)-0833, 2021). A site's number counts its element's sites in the structure's order.", "Spin–orbit coupling is left out, which can move the gradients at and beside Te. In our tests it moved some heavy elements' by next to nothing, and Bi's in Bi₂Se₃ by over half."], "caution": "Some of these results are doubtful; see the notes after them.", "values": {"sites": {"Ba1": {"Vzz_1e21_V_per_m2": -1.0, "asymmetry": 0.78, "isotope": "137Ba", "quadrupole_coupling_size_MHz": 5.7, "highest_NQR_line_MHz": 3.13}, "Ba2": {"Vzz_1e21_V_per_m2": 1.6, "asymmetry": 0.83, "isotope": "137Ba", "quadrupole_coupling_size_MHz": 9.15, "highest_NQR_line_MHz": 5.07}, "La": {"Vzz_1e21_V_per_m2": 0.87, "asymmetry": 0.91, "Vzz_axis": "along a", "isotope": "139La", "quadrupole_coupling_size_MHz": 4.32, "highest_NQR_line_MHz": 0.843}, "Te1": {"Vzz_1e21_V_per_m2": -5.66, "asymmetry": 0.09}, "Te2": {"Vzz_1e21_V_per_m2": 5.8, "asymmetry": 0.1}}}, "structure": {"cell": {"a": 9.733, "b": 13.697, "c": 4.817}, "sites": [["Ba", "2a", 0, 0, 0], ["Ba", "4f", 0.25, 0.25, 0.5], ["La", "2b", 0.5, 0, 0], ["Te", "4h", 0.2655, 0, 0.5], ["Te", "4i", 0, 0.2592, 0]], "relaxed_in": "r²SCAN+rVV10", "starting_structure": "a calculated one from the Alexandria database"}, "ground_state": {"method": "r²SCAN+rVV10", "program": "dft", "energy_above_hull_meV_per_atom": 31, "magnetic_order": "none"}, "notes_on_the_results": {"notes": ["At La, a coarser mesh of k-points changes the gradient by 8%.", "At Ba1, Ba2, Te1 and Te2, a coarser mesh of k-points may change the gradient by up to a quarter, or by 0.04 × 10²¹ V/m² where it is small.", "Where the asymmetry is near 1, Vzz's sign and axis say little."]}, "run_times": {"this_property": ["r²SCAN+rVV10 single point with electric field gradients, 2 runs (8 atoms): 15 s (600 k-points) and 25 s (1,248 k-points) on 16 vCPUs (AMD EPYC)."]}}